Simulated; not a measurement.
{"formula": "NiPd", "space_group": "R-3m", "property": "magnetic ground state among collinear orders", "method": {"name": "r²SCAN", "program": "dft", "known_error": "On metals of V to Ni other than oxides and halides in our tests, it told rightly whether a magnet has a net moment or is an antiferromagnet in 82 of 96, made strong magnets' net moments 14% too large on average, and gave moments to 13 of 22 that have no magnetic order. Its competing phases and elements may have used any of our builds. Put on one zero, their energies agreed within 0.13 meV per atom in nine of ten, but about one magnetic run in fifty ended in another state."}, "notes": ["The moments are spins alone, and a site's is that within a sphere whose radius is about 0.4 of its atom's shortest bond.", "Moments that are too large can reverse the polarisation's sign, as they do in iron.", "In our tests r²SCAN made most magnetic metals' net moments too large, a few by over half. A weak moment can be several times too large, and even a large one may not be real."], "caution": "Some of these results are doubtful; see the notes after them.", "values": {"magnetic_order": "ferromagnetic", "kind_of_order_is_decided_in_this_method": true, "net_moment_μB_per_formula_unit": 1.16, "magnetisation_T": 0.52, "site_moments_μB": {"Ni": 1.04, "Pd": 0.22}, "spin_polarisation_at_fermi_level_percent": -45, "list_of_orders": [{"order": "parallel spins", "energy_meV_per_magnetic_atom": 0}, {"order": "spins opposed in none of the Ni–Ni pairs at 2.68 Å, half at 4.50 Å and none at 4.64 Å", "energy_meV_per_magnetic_atom": 65}, {"order": "spins opposed in 1/3 of the Ni–Ni pairs at 2.68 Å, 1/6 at 4.50 Å and 2/3 at 4.64 Å", "energy_meV_per_magnetic_atom": 98}, {"order": "spins opposed in none of the Ni–Ni pairs at 2.68 Å, all at 4.50 Å and none at 4.64 Å", "energy_meV_per_magnetic_atom": 142}]}, "structure": {"cell": {"a": 2.68, "c": 12.673}, "sites": [["Ni", "3a", 0, 0, 0], ["Pd", "3b", 0, 0, 0.5]], "relaxed_in": "r²SCAN", "starting_structure": "a calculated one from the Materials Project"}, "ground_state": {"method": "r²SCAN", "program": "dft", "energy_above_hull_meV_per_atom": 49}, "notes_on_the_results": {"notes": ["By their coarse meshes of k-points, the list's energies can be several meV off.", "The polarisation is averaged over about 0.1 eV, and is negative since it favours the minority spin.", "This is the lowest state found from nine collinear starts. The list's distances and energies, per Ni, are from rougher runs with fewer k-points, on the structure relaxed from parallel spins. With the two compared states relaxed and with the full k-points, the best other state of short period (spins opposed in none of the pairs at 2.68 Å, all at 4.50 Å and none at 4.64 Å) lies 101 meV per Ni higher. An order that turns over less often, as with two layers up and two down, or unevenly, as with one spin in four, lies closer to parallel spins, at +65 meV per Ni in the rougher runs, but isn't counted as the best other state. The list leaves out further states, from +144 up."]}}